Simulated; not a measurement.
{"formula": "CaLaAgTeSe2", "space_group": "Cmcm", "property": "refractive index and optical absorption", "method": {"name": "r²SCAN+rVV10 by independent particles, moved to HSE06's gap, without excitons, local fields, phonons or spin–orbit coupling", "program": "dft", "known_error": "In our tests on 54 crystals with direct gaps over 1.2 eV, it missed the refractive index measured below the gap by 3% on average, while Abbe numbers were about a quarter too high, and absorption near the edge was often only half the measured."}, "notes": ["If p, d or f levels of Te form a band edge, spin–orbit coupling mixes them, which can brighten a weak or forbidden transition, though not one that parity forbids, and can shrink the spread between polarisations. r²SCAN+rVV10 misplaces the f levels of La, so the transitions from or to them are unreliable.", "The onsets share the error of HSE06's gap. In our tests on 80 compounds of Cu or Ag, HSE06 missed the measured gap by 0.35 eV on average, and was usually too narrow.", "Coordinates of k are in the reciprocal axes of the conventional cell.", "The remaining notes are on the crystal's structure and ground state.", "r²SCAN+rVV10 puts Cu's and Ag's filled d levels too high, so such a compound's gap is typically 0.6 to 1.1 eV too narrow, and can close."], "caution": "Some of these results are doubtful; see the notes after them.", "values": {"refractive_index_at_long_wavelengths": 2.66, "electronic_permittivity": 7.07, "refractive_index_at_589_nm": 2.96, "refractive_index_at_589_nm_by_polarisation": {"along a": 2.96, "along b": 2.99, "along c": 2.93}, "birefringence_at_long_wavelengths": 0.037, "birefringence_at_589_nm": 0.058, "abbe_number": null, "onset_of_direct_absorption_at_1_per_μm_eV": 2.43, "onset_above_band_gap_eV": 0.65, "onset_of_direct_absorption_at_10_per_μm_eV": 3.0, "direct_absorption_at_589_nm_per_μm": 0.45, "efficiency_of_an_ideal_solar_cell_0.5_μm_thick_by_direct_absorption_percent": 12.5}, "structure": {"cell": {"a": 4.207, "b": 14.008, "c": 11.598}, "sites": [["Ag", "4c", 0, 0.4822, 0.25], ["Ca", "4c", 0, 0.783, 0.25], ["La", "4a", 0, 0, 0], ["Te", "4c", 0, 0.1115, 0.25], ["Se", "8f", 0, 0.3603, 0.0781]], "relaxed_in": "r²SCAN+rVV10", "starting_structure": "a calculated one from the Open Quantum Materials Database"}, "ground_state": {"method": "r²SCAN+rVV10", "program": "dft", "energy_above_hull_meV_per_atom": 122, "magnetic_order": "none"}, "notes_on_the_results": {"notes": ["Every transition is moved up by 0.34 eV, which makes the least direct gap 1.79 eV, as in HSE06. That is also its band gap.", "The transition across r²SCAN+rVV10's least direct gap, at a point near k = (0, 0.83, 0), is forbidden or nearly so: its Kane energy 2|p|²/m is under 0.01 eV. The first transition at that point whose mean Kane energy is 1 eV or more lies 1.06 eV higher.", "Direct absorption that is under 1 per μm, but can still matter in a thick piece, begins at the least direct gap of 1.79 eV.", "Some polarisation reaches 1 per μm at 2.40 eV, and at 2.78 eV all of them do, a spread of 0.38 eV. By axis, it is first reached at 2.78 eV along a, 2.40 eV along b and 2.68 eV along c.", "Up to 9 eV, the mean ε₂, smoothed by 0.1 eV, has peaks of 11 at 4.1 eV and 9.0 at 5.7 eV.", "Light of 589 nm lies above the direct gap, so the index there is the real part of a complex one, which we haven't tested and which can change fast with the wavelength. The mean index rises by 0.2849 from 656 to 486 nm, for an Abbe number of 6.9, which doesn't count, since the crystal absorbs at or near those wavelengths.", "Sunlight (AM1.5G) offers 20.0 mA/cm² above the band gap of 1.79 eV, of which a film 500 nm thick on a mirror, with no reflection at its front, absorbs 9.3. With only the radiative loss of a perfect absorber with that gap, a film's efficiency would be 12.5%.", "Spin–orbit coupling, which is left out, narrows the least direct gap by 0.10 eV, and may move the onsets by as much."]}, "run_times": {"this_property": ["HSE06 single point with band energies (12 atoms, 81 k-points, bands at 5 k-points): 44 s on 16 vCPUs (AMD EPYC).", "r²SCAN+rVV10 single point with independent-particle optics (12 atoms, 81 k-points, 183 bands, k·p interpolation between the k-points): 2.2 min on 4 vCPUs (AMD EPYC).", "r²SCAN+rVV10 single point with independent-particle optics (12 atoms, 81 k-points, 1 k-point for the optics, 54 empty bands): 44 s on 4 vCPUs (AMD EPYC).", "Together these used 23 vCPU-minutes."]}}